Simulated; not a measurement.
{"formula": "WO3", "space_group": "Pbcm", "property": "relaxed structure and ground state", "method": {"name": "RPBE", "program": "dft", "in_general": "The crystal is relaxed with density functional theory in a plane-wave PAW code, using RPBE, a GGA functional, with spin. DFT starts from a learned potential's guess (PET-MAD or PET-OMat) where that lies near the starting structure, and from the starting structure too where the guess goes far. A few collinear magnetic orders are tried wherever a moment survives, and the relaxation keeps the starting symmetry unless such an order lowers it. All this is at 0 K, for perfectly ordered crystals, without zero-point energy, spin–orbit coupling, a Hubbard U or long-range dispersion forces."}, "values": {"volume_Å3_per_atom": 14.75, "density_g_per_cm3": 6.52, "formation_energy_eV_per_atom": -2.036, "band_gap_eV": 1.47, "least_direct_gap_eV": 1.47, "magnetic_order": "none"}, "structure": {"cell": {"a": 4.019, "b": 7.799, "c": 7.53}, "sites": [["W", "4d", 0.064, 0.03, 0.25], ["O", "4a", 0, 0, 0], ["O", "4d", 0.0085, 0.2579, 0.25], ["O", "4d", 0.4985, 0.5139, 0.25]], "relaxed_in": "RPBE", "starting_structure": "a measured one from the Crystallography Open Database", "before_relaxation": {"space_group": "P2_1/c", "cell": {"a": 7.306, "b": 7.54, "c": 10.527, "beta": 133.06}, "sites": [["W", "4e", 0.0269, 0.0353, 0.2807], ["W", "4e", 0.4606, 0.5269, 0.7141], ["O", "4e", 0.0219, 0.2432, 0.7318], ["O", "4e", 0.2088, 0.016, 0.9944], ["O", "4e", 0.2219, 0.0383, 0.5046], ["O", "4e", 0.2813, 0.5364, 0.2839], ["O", "4e", 0.2919, 0.535, 0.7894], ["O", "4e", 0.4992, 0.7395, 0.2152]]}}, "measured": ["The calculation began from the structure of COD 2106382 (Loopstra and Rietveld, Acta Crystallographica B 25, 1420, 1969)."], "notes_on_the_results": {"notes": ["Relaxed WO₃: space group Pbcm, 16 atoms in the primitive cell, 14.75 Å³ per atom, 6.52 g/cm³", "The crystal began in space group P2_1/c with 32 atoms in the primitive cell, and ended within 0.03 Å of this higher symmetry.", "Neighbours: W has 6 O at 1.76 to 2.26 Å [WO₆ octahedron, uneven bonds, angles 79 to 101°]. O1 has 2 W at 1.91 Å (180° apart). O2 has 2 W at 1.79 and 2.14 Å (179° apart). O3 has 2 W at 1.76 and 2.26 Å (173° apart). The shortest W–W distance is 3.83 Å.", "The strongest bonds, judged by their lengths, form a three-dimensional network, which would be layers without the W–O bonds of 2.26 Å or more.", "DFT ends in this structure both from the starting structure and from a learned potential's guess.", "Formation energy: −2.036 eV per atom, from bcc W (space group Im-3m) and O₂ molecules.", "Magnetism: no moments survive from a start with parallel spins.", "Band gap (RPBE): 1.47 eV, direct, at Γ. The valence bands are as high at the zone-boundary point k = (0.5, 0, 0), to within 0.01 eV. Here k is in the reciprocal axes of the conventional cell."]}, "run_times": {"this_calculation": ["The learned potential PET-MAD, first guess at the structure, which DFT may not use (32 atoms): 19 s on 4 vCPUs (Intel Xeon).", "RPBE single point, 4 runs: from 11 s (16 atoms, 54 k-points, spin-polarised) to 53 s (32 atoms, 24 k-points, spin-polarised) on 4 vCPUs (Intel Xeon), summing to 2.1 min.", "RPBE relaxation, 3 runs (32 atoms): from 22 s (3×3×3 k-mesh, 7 steps) to 31 s (3×3×3 k-mesh, 11 steps) on 16 vCPUs (Intel Xeon), summing to 82 s.", "RPBE relaxation (16 atoms, 54 k-points, 2 steps): 8 s on 4 vCPUs (Intel Xeon).", "RPBE single point with band energies, 2 runs (16 atoms, 54 k-points): 8 s (bands at 16 k-points) and 15 s (bands at 69 k-points) on 4 vCPUs (Intel Xeon).", "Together these used 34 vCPU-minutes."]}}